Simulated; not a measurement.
{"formula": "BaCuO2", "space_group": "Cmcm", "property": "relaxed structure and formation energy", "method": {"name": "r²SCAN", "program": "our DFT code", "known_error": "On oxides and halides in our tests, it missed measured formation enthalpies by 0.07 eV per atom and volumes by 1% on average. Its competing phases and elements may have used any of our builds. Put on one zero, their energies agreed within 0.13 meV per atom in nine of ten, but about one magnetic run in fifty ended in another state."}, "notes": ["A learned potential took the relaxation's first steps, and DFT finished it. No distortion of lower symmetry was looked for, except any that an order of spins or orbitals brings, so the crystal may be unstable against one.", "The hull is built from a list of measured and predicted phases of these elements, in the same method. Most of those were relaxed by a learned potential and then loosely by DFT, which in a few left the potential's cell as it was.", "In our tests the cohesive energies of 22 transition metals missed by 0.4 eV per atom on average, and a compound carries its elements' errors in proportion.", "A label such as O1 counts that element's sites, in the structure's order.", "The formation energy is relative to bcc Ba, fcc Cu and O₂ molecules.", "The relaxed crystal is itself among the listed phases, one from the Materials Project.", "Its gap is called direct or indirect in the zone of the magnetic cell, which is twice as large as the crystal's primitive cell and folds its bands.", "r²SCAN can choose the wrong magnetic order, or give one to a crystal that really has none."], "caution": "Some of these results are doubtful; see the notes after them.", "values": {"formation_energy_eV_per_atom": -1.864, "energy_above_hull_meV_per_atom": 0, "cohesive_energy_eV_per_atom": 4.77, "band_gap_eV": 0.99, "gap_is_direct": false, "least_direct_gap_eV": 1.01, "density_g_per_cm3": 5.87, "volume_Å3_per_atom": 16.47, "magnetic_order": "antiferromagnetic", "kind_of_order_is_decided_in_this_method": true, "net_moment_μB_per_formula_unit": 0.0, "dimensions_of_bonding": 3, "is_polar": false, "nearest_neighbours_Å": {"Cu–O": 1.87, "Ba–O": 2.66}, "neighbours": {"Ba": "7 O (1 at 2.66, 2 at 2.71 and 4 at 2.83 Å)", "Cu": "4 O (1 at 1.87, 1 at 1.89 and 2 at 2.01 Å) [CuO₄ square, angles 86 to 94°]", "O1": "1 Cu at 1.89 Å and 5 Ba (1 at 2.66 and 4 at 2.83 Å)", "O2": "3 Cu (1 at 1.87 and 2 at 2.01 Å) and 2 Ba at 2.71 Å"}, "shortest_distances_of_other_pairs_Å": {"Cu–Cu": 2.85, "Ba–Cu": 3.3, "Ba–Ba": 3.96}, "lowest_mixture_of_other_formulas": [{"formula": "Ba2CuO3", "space_group": "Immm", "share_of_atoms": 0.5, "formation_energy_eV_per_atom": -2.188, "structure_is_from": "the Materials Project"}, {"formula": "BaCu2O3", "space_group": "Pmmn", "share_of_atoms": 0.5, "formation_energy_eV_per_atom": -1.489, "structure_is_by_analogy": true}], "energy_above_that_mixture_meV_per_atom": -26}, "structure": {"cell": {"a": 3.963, "b": 16.542, "c": 4.019}, "sites": [["Ba", "4c", 0, 0.1644, 0.25], ["Cu", "4c", 0, 0.4391, 0.25], ["O", "4c", 0, 0.3249, 0.25], ["O", "4c", 0, 0.5525, 0.25]], "relaxed_in": "r²SCAN", "before_relaxation": {"source": "a calculated one from the Materials Project", "space_group": "Cmcm", "cell": {"a": 3.996, "b": 16.578, "c": 4.025}, "sites": [["Ba", "4c", 0, 0.1635, 0.25], ["Cu", "4c", 0, 0.4382, 0.25], ["O", "4c", 0, 0.3247, 0.25], ["O", "4c", 0, 0.551, 0.25]]}}, "notes_on_the_results": {"notes": ["Through its 7 O, Ba shares faces with 2 Ba, edges with 6 Ba and 4 Cu, and corners with 4 Ba and 3 Cu. Through its 4 O, Cu shares edges with 4 Ba and 2 Cu, and corners with 3 Ba and 2 Cu (Cu–O–Cu 172°).", "Estimates put some other structures of this formula higher. They rest partly on a stored DFT result in VASP's r²SCAN, shifted by a fit to the scale of our DFT code's r²SCAN, and partly on structures that a learned potential relaxed, and DFT didn't. The nearest are in space groups P4/mmm, Cmmm and Pmma, and are estimated to lie about 65, 90 and 95 meV per atom higher.", "Without a U, the gap in r²SCAN of a compound with moments on an open d shell can be several times too narrow."]}, "run_times": {"relaxation_and_ground_state": ["The learned potential PET-MAD, first guess at the structure, which DFT may not use (8 atoms): 13 s on 4 vCPUs (AMD EPYC).", "Our DFT code, r²SCAN single point, 12 runs: from 7 s (8 atoms, 72 k-points, spin-polarised) to 37 s (16 atoms, 100 k-points, spin-polarised, light settings) on 4 vCPUs, summing to 3.2 min.", "Our DFT code, r²SCAN single point, 6 runs (16 atoms, spin-polarised): from 7 s (108 k-points, light settings) to 18 s (192 k-points) on 16 vCPUs (AMD EPYC), summing to 73 s.", "Our DFT code, r²SCAN relaxation, 3 runs (8 atoms, 320 k-points): from 16 s (5 steps) to 38 s (spin-polarised, 6 steps) on 4 vCPUs (Intel Xeon), summing to 89 s.", "Our DFT code, r²SCAN relaxation, 2 runs (16 atoms, spin-polarised, 5 steps): 16 s (80 k-points) and 24 s (75 k-points) on 16 vCPUs.", "Our DFT code, r²SCAN single point with band energies, 2 runs (16 atoms, 192 k-points, spin-polarised): 17 s (bands at 38 k-points) and 27 s (bands at 170 k-points) on 16 vCPUs (AMD EPYC).", "Together these used 62 vCPU-minutes."]}}